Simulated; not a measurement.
{"formula": "Rb4Zr6CCl18", "space_group": "C2/m", "property": "surface energy and band edges", "of": {"face": "(0 0 1)", "termination": "Rb2Cl6, with 3 Zr at 1.50 Å beneath it as cut"}, "method": {"name": "r²SCAN+rVV10 on a slab, with HSE06 for the band edges that are marked so", "program": "dft", "known_error": "In our tests on ten faces, ionisation energies were on average 0.4 eV off in HSE06 and 0.8 in r²SCAN, and up to 1.1 and 1.7 too low (MgO), and seven faces' affinities 0.3 and 0.4 eV off on average, and up to 0.9 and 1.2; the surface energy is untested."}, "notes": ["The cut breaks 4.5 Rb–Cl (3.27 Å) bonds per nm², besides 4.5 Rb–Cl (4.02 Å) contacts, for the two new faces together.", "The slab is bare and stoichiometric. A learned potential (PET-OMat) chose its cut and starting positions, from which r²SCAN+rVV10 relaxed it, with its middle held. A reconstruction may have been missed.", "The remaining notes are on the crystal's structure and ground state.", "The gap of a halide in r²SCAN+rVV10 is typically 25 to 35% too narrow, by our tests."], "values": {"surface_energy_J_per_m2": 0.15, "ionisation_energy_eV": 5.0, "electron_affinity_eV": 3.61, "ionisation_energy_hse06_eV": 5.2, "electron_affinity_hse06_eV": 3.32, "gap_at_face_eV": 1.39, "tensile_surface_stress_averaged_over_directions_N_per_m": 0.1, "outer_atoms_move_out_from_slab_middle_A": {"Cl": {"least": -0.05, "greatest": 0.13}, "Rb": -0.11}}, "structure": {"cell": {"a": 10.628, "b": 16.841, "c": 9.65, "beta": 115.7}, "sites": [["Rb", "8j", 0.0995, 0.3398, 0.3133], ["Zr", "4i", 0.1165, 0, 0.8473], ["Zr", "8j", 0.1475, 0.0959, 0.1522], ["C", "2a", 0, 0, 0], ["Cl", "4g", 0, 0.2131, 0], ["Cl", "4i", 0.2509, 0, 0.6808], ["Cl", "4i", 0.3293, 0, 0.3351], ["Cl", "8j", 0.0333, 0.1074, 0.3326], ["Cl", "8j", 0.1852, 0.2944, 0.672], ["Cl", "8j", 0.2067, 0.3928, 0.9992]], "relaxed_in": "r²SCAN+rVV10", "starting_structure": "a calculated one from the Materials Project", "slab": {"atoms": 87, "thickness_A": 26.1, "surface_cell": {"a": 9.96, "b": 9.96, "gamma": 115.5}}}, "ground_state": {"method": "r²SCAN+rVV10", "program": "dft", "energy_above_hull_meV_per_atom": 0, "magnetic_order": "none"}, "run_times": {"this_property": ["The learned potential PET-OMat, first guess at the structure, which DFT may not use (29 atoms): 13 s on 4 vCPUs (Intel Xeon).", "The learned potential PET-OMat, screening and relaxations of candidate slabs, 3 runs (at most 128 atoms): from 78 s (1 face) to 8.8 min (15 faces) on 16 vCPUs (AMD EPYC), summing to 13 min.", "r²SCAN+rVV10 relaxation in a fixed cell, 6 runs (4 k-points, cell with vacuum): from 28 s (58 atoms, 5 steps) to 79 s (87 atoms, 4 steps) on 16 vCPUs, summing to 5.4 min.", "r²SCAN+rVV10 single point, 12 runs: from 8 s (29 atoms, 18 k-points) to 89 s (87 atoms, 9 k-points, cell with vacuum) on 16 vCPUs, summing to 7.9 min.", "r²SCAN+rVV10 single point with band energies, 5 runs: from 14 s (29 atoms, 3×3×3 k-mesh, bands at 1 k-point) to 2.3 min (87 atoms, 9 k-points, bands at 14 k-points, cell with vacuum) on 16 vCPUs (Intel Xeon), summing to 5.6 min.", "HSE06 single point with band energies (29 atoms, 18 k-points, bands at 3 k-points): 41 s on 32 vCPUs (Intel Xeon).", "HSE06 single point, 3 runs (58 atoms, 4 k-points, cell with vacuum): 3.2 to 3.7 min each on 16 vCPUs (Intel Xeon), summing to 10 min.", "Together these used 12 vCPU-hours.", "These runs were for 3 cuts of its faces together."]}}